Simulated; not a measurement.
{"formula": "MnPt9Al2", "space_group": "P4/mmm", "property": "magnetic ground state among collinear orders", "method": {"name": "r²SCAN", "program": "dft", "known_error": "On metals of V to Ni other than oxides and halides in our tests, it told rightly whether a magnet has a net moment or is an antiferromagnet in 82 of 96, made strong magnets' net moments 14% too large on average, and gave moments to 13 of 22 that have no magnetic order. Its competing phases and elements may have used any of our builds. Put on one zero, their energies agreed within 0.13 meV per atom in nine of ten, but about one magnetic run in fifty ended in another state."}, "notes": ["The moments are spins alone, and a site's is that within a sphere whose radius is about 0.4 of its atom's shortest bond.", "A label such as Pt1 counts that element's sites, in the structure's order.", "The values with spin–orbit coupling rest on a further run, with no atom moved and the spins started along c. All the others leave it out.", "The polarisation is averaged over about 0.1 eV.", "Moments that are too large can reverse the polarisation's sign, as they do in iron.", "In our tests r²SCAN made most magnetic metals' net moments too large, a few by over half. A weak moment can be several times too large, and even a large one may not be real."], "caution": "Some of these results are doubtful; see the notes after them.", "values": {"magnetic_order": "ferromagnetic", "kind_of_order_is_decided_in_this_method": false, "net_moment_μB_per_formula_unit": 4.54, "magnetisation_T": 0.3, "site_moments_μB": {"Mn": 4.08, "Pt1": 0.14, "Pt4": 0.1}, "spin_polarisation_at_fermi_level_percent": 17, "with_spin_orbit": {"sizes_of_spin_moments_μB": {"Mn": 4.06, "Pt": {"from": 0.0, "to": 0.14}}, "net_spin_moment_μB_per_formula_unit": 4.47}, "without_it_on_the_same_k_points": {"sizes_of_spin_moments_μB": {"Mn": 4.09, "Pt": {"from": 0.01, "to": 0.15}}, "net_spin_moment_μB_per_formula_unit": 4.66}, "list_of_orders": [{"order": "spins opposed in none of the Mn–Mn pairs at 3.90 Å and all at 11.68 Å", "energy_meV_per_magnetic_atom": -3.8}, {"order": "parallel spins", "energy_meV_per_magnetic_atom": 0}, {"order": "spins opposed in half of the Mn–Mn pairs at 3.90 Å and none at 11.68 Å", "energy_meV_per_magnetic_atom": 41}, {"order": "spins opposed in half of the Mn–Mn pairs at 3.90 Å and all at 11.68 Å", "energy_meV_per_magnetic_atom": 46}, {"order": "spins opposed in all of the Mn–Mn pairs at 3.90 Å and all at 11.68 Å", "energy_meV_per_magnetic_atom": 77}]}, "structure": {"cell": {"a": 3.899, "c": 11.682}, "sites": [["Mn", "1a", 0, 0, 0], ["Pt", "1c", 0.5, 0.5, 0], ["Pt", "2e", 0, 0.5, 0.5], ["Pt", "2h", 0.5, 0.5, 0.3348], ["Pt", "4i", 0, 0.5, 0.169], ["Al", "2g", 0, 0, 0.3328]], "relaxed_in": "r²SCAN", "starting_structure": "a calculated one from the Alexandria database"}, "ground_state": {"method": "r²SCAN", "program": "dft", "energy_above_hull_meV_per_atom": 18}, "notes_on_the_results": {"notes": ["By their coarse meshes of k-points, the list's energies can be several meV off.", "The magnetic order is undecided, since the lowest states are too close to rank with confidence. One of them has opposed spins and no net moment, and the values are for another.", "This is the lowest state found from seven collinear starts. The list's distances and energies, per Mn, are from rougher runs with fewer k-points, on the structure relaxed from parallel spins. With the full k-points, and relaxed only where that promised a gain, the best other state lies 1.0 meV per Mn higher. The list leaves out further states, from +47 up."]}}